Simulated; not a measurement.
{"formula": "Li4TiTcO6", "space_group": "C2", "property": "electric field gradients and quadrupole couplings", "method": {"name": "r²SCAN", "program": "dft", "known_error": "In our tests on 74 crystals, none a known magnet or with a U, 83 quadrupole couplings lay typically 10% from the measured ones, but small ones can be far off, and in four salts with nearly degenerate d orbitals Fe's Mössbauer splittings were mostly 1.6 to 3 times too large."}, "notes": ["The gradients are for atoms at rest. Vzz is the tensor's principal value of largest size. A coupling is the size of eQVzz/h, for the isotope's tabulated quadrupole moment Q (Stone, IAEA, INDC(NDS)-0833, 2021). A site's number counts its element's sites in the structure's order.", "The gradients are those of the magnetic state, whose order, uneven filling of the orbitals or slight distortion can give a site a gradient or an asymmetry that the structure's symmetry forbids. Where it makes a site's atoms differ, the largest is given. An NQR line leaves out the hyperfine field of that order, which would split it.", "The remaining notes are on the crystal's structure and ground state.", "r²SCAN can choose the wrong magnetic order, or give one to a crystal that really has none."], "caution": "Some of these results are doubtful; see the notes after them.", "structure": {"cell": {"a": 5.096, "b": 8.808, "c": 5.1, "beta": 109.64}, "sites": [["Li", "2a", 0, 0, 0], ["Li", "2a", 0, 0.3178, 0], ["Li", "2a", 0, 0.6565, 0], ["Li", "2b", 0, 0.1583, 0.5], ["Ti", "2b", 0, 0.4906, 0.5], ["Tc", "2b", 0, 0.8254, 0.5], ["O", "4c", 0.2276, 0.6551, 0.7343], ["O", "4c", 0.242, 0.4854, 0.27], ["O", "4c", 0.2473, 0.3357, 0.7312]], "relaxed_in": "r²SCAN", "starting_structure": "a calculated one from the Open Quantum Materials Database"}, "values": {"sites": {"Li1": {"Vzz_1e21_V_per_m2": 0.061, "asymmetry": 0.22, "isotope": "7Li", "quadrupole_coupling_size_MHz": 0.059, "highest_NQR_line_MHz": 0.03}, "Li2": {"Vzz_1e21_V_per_m2": -0.047, "asymmetry": 0.89, "isotope": "7Li", "quadrupole_coupling_size_MHz": 0.045, "highest_NQR_line_MHz": 0.025}, "Li3": {"Vzz_1e21_V_per_m2": -0.087, "asymmetry": 0.25, "isotope": "7Li", "quadrupole_coupling_size_MHz": 0.085, "highest_NQR_line_MHz": 0.043}, "Li4": {"Vzz_1e21_V_per_m2": -0.036, "asymmetry": 0.28, "isotope": "7Li", "quadrupole_coupling_size_MHz": 0.035, "highest_NQR_line_MHz": 0.018}, "Ti": {"Vzz_1e21_V_per_m2": -0.3, "asymmetry": 0.03, "Vzz_axis": "at 73° to its shortest bond (to O)", "isotope": "49Ti", "quadrupole_coupling_size_MHz": 1.76, "highest_NQR_line_MHz": 0.378}, "Tc": {"Vzz_1e21_V_per_m2": 0.99, "asymmetry": 0.13, "isotope": "99Tc", "quadrupole_coupling_size_MHz": 3.1, "highest_NQR_line_MHz": 0.516}, "O1": {"Vzz_1e21_V_per_m2": 3.98, "asymmetry": 0.4, "isotope": "17O", "quadrupole_coupling_size_MHz": 2.46, "highest_NQR_line_MHz": 0.718}, "O2": {"Vzz_1e21_V_per_m2": 4.08, "asymmetry": 0.3, "isotope": "17O", "quadrupole_coupling_size_MHz": 2.53, "highest_NQR_line_MHz": 0.745}, "O3": {"Vzz_1e21_V_per_m2": 4.07, "asymmetry": 0.31, "isotope": "17O", "quadrupole_coupling_size_MHz": 2.52, "highest_NQR_line_MHz": 0.742}}}, "ground_state": {"method": "r²SCAN", "program": "dft", "energy_above_hull_meV_per_atom": 18, "magnetic_order": "antiferromagnetic"}, "notes_on_the_results": {"notes": ["Where the asymmetry is near 1, Vzz's sign and axis say little.", "The remaining notes are on the crystal's structure and ground state.", "Without a U, the gap in r²SCAN of a compound with moments on an open d shell can be several times too narrow."]}, "run_times": {"this_property": ["r²SCAN single point with electric field gradients (24 atoms, 225 k-points, spin-polarised): 12 s on 16 vCPUs (AMD EPYC)."]}}